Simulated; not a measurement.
{"material": "amorphous Zr₅₁Hf₂₉Lu₁₂Ti₈ oxide", "nominal_atomic_percent": {"Hf": 9.86, "Lu": 4.08, "O": 65.99, "Ti": 2.72, "Zr": 17.35}, "how_its_cells_were_made": "The learned potential PET-MAD-S 1.6 cooled 6 melts of about 101 atoms (starting temperature 4000 to 4500 K) at 88 to 260 K/ps, with its pressure corrected to DFT's, to 45% of their starting temperature, and then to 300 K in a few ps. VASP, in r²SCAN+rVV10 without spin, then relaxed each glass's atoms and volume at 0 K. Springs kept the hot anions from pairing. So fast a quench leaves more disorder than a real glass has, and the composition may really crystallise or unmix.", "cell": "Number 1 of 6. One cell's values scatter about the glass's.", "atoms_in_the_cell": {"Hf": 10, "Lu": 4, "O": 66, "Ti": 3, "Zr": 17}, "structure": {"method": "A learned potential's quench, last relaxed in r²SCAN+rVV10 by our DFT code.", "cubic_cell_side_angstrom": 10.693, "positions_angstrom": {"Hf": [[1.29, 0.43, 0.21], [9.12, 5.73, 4.04], [7.52, 4.29, 6.58], [3.23, 10.49, 8.18], [2.43, 6.23, 9.25], [2.88, 8.83, 5.51], [8.62, 7.94, 6.95], [3.18, 3.33, 1.02], [3.51, 8.56, 0.84], [7.89, 1.29, 4.08]], "Lu": [[1.24, 2.56, 8.41], [0.43, 7.96, 1.34], [8.47, 2.0, 8.85], [5.29, 3.84, 4.02]], "O": [[10.47, 9.21, 3.04], [4.64, 4.43, 2.05], [10.11, 1.64, 7.31], [1.86, 7.82, 10.29], [5.02, 9.32, 8.48], [3.28, 10.39, 10.26], [1.03, 9.73, 5.26], [1.55, 4.11, 1.98], [9.92, 0.93, 4.41], [4.92, 7.35, 1.8], [6.73, 2.65, 7.72], [7.08, 1.34, 10.69], [7.64, 9.47, 0.54], [2.16, 9.03, 7.37], [0.91, 3.68, 6.53], [4.43, 7.35, 10.02], [6.31, 5.17, 9.41], [4.28, 10.26, 6.18], [1.87, 9.74, 1.61], [4.23, 2.04, 4.95], [1.45, 1.97, 4.5], [0.03, 6.39, 2.88], [2.88, 4.28, 4.67], [7.53, 7.67, 8.92], [4.48, 7.49, 6.34], [9.06, 9.7, 5.84], [10.03, 9.01, 8.08], [0.87, 4.74, 9.08], [10.07, 3.94, 3.55], [7.96, 10.16, 3.0], [5.14, 9.87, 1.36], [7.86, 7.55, 3.47], [3.08, 10.12, 3.87], [8.74, 4.15, 8.33], [7.22, 5.08, 4.36], [1.7, 6.22, 7.25], [4.77, 2.97, 10.36], [3.27, 5.06, 10.58], [8.66, 2.14, 2.32], [4.8, 1.18, 8.54], [3.8, 1.53, 1.62], [2.17, 1.14, 6.9], [2.31, 6.96, 4.87], [6.73, 8.68, 6.61], [6.1, 1.77, 3.24], [4.15, 5.75, 8.13], [1.89, 2.37, 10.45], [1.16, 0.29, 8.89], [8.18, 2.74, 5.41], [10.21, 9.97, 0.32], [5.42, 4.33, 6.31], [9.61, 6.48, 8.09], [7.87, 10.6, 8.48], [7.12, 6.34, 6.69], [9.83, 1.83, 10.55], [5.63, 8.88, 3.92], [2.42, 7.17, 2.01], [9.21, 4.51, 0.54], [9.51, 4.87, 5.88], [0.57, 1.33, 1.93], [9.62, 7.26, 10.66], [4.7, 5.97, 4.34], [6.6, 0.44, 5.4], [3.2, 3.43, 7.44], [9.51, 7.35, 5.23], [7.12, 6.57, 0.83]], "Ti": [[2.71, 2.58, 5.69], [0.13, 5.28, 7.45], [9.1, 9.0, 4.15]], "Zr": [[5.27, 5.75, 0.55], [8.93, 8.91, 9.79], [3.51, 5.62, 6.14], [6.22, 10.6, 7.32], [10.29, 2.8, 5.27], [4.95, 0.24, 4.12], [10.33, 3.25, 1.56], [6.62, 8.44, 1.95], [5.03, 0.92, 0.13], [1.94, 5.78, 3.25], [5.01, 3.49, 8.39], [8.6, 0.59, 1.06], [0.24, 10.43, 6.98], [6.12, 7.16, 4.92], [1.15, 0.12, 3.47], [5.58, 7.39, 8.2], [8.41, 5.71, 9.86]]}}, "density": {"method": "The volume that VASP's r²SCAN+rVV10 gave after the learned potential's quench.", "known_error": "It was 4% from the measured density (root mean square) in 45 oxide glasses and dense films.", "g_per_cm3": 7.11}, "thermal_conductivity": {"method": "Calculated by the harmonic theory of Allen and Feldman, in r²SCAN+rVV10 without spin, by our plane-wave PAW DFT code. That relaxed the cell's atoms again at its volume, to 0.003 eV/Å, and found its force constants by perturbation theory, at 500 eV and Γ. They were interpolated to 4×4×4 wavevectors, with the long-ranged forces of the Born charges. A mode's diffusivity sums its couplings to the others by the heat flux, and we gave that sum's delta function a Gaussian's standard deviation of 1.1 meV, which is four spacings of the lower half of the modes. The modes have Bose–Einstein statistics, and the structure is frozen at every temperature. Anharmonicity, the long free paths of sound waves, any electrons' heat and a film's interfaces are left out.", "known_error": "It usually reads low, and it failed its check on films. For about 55 bulk oxide glasses at room temperature, it gave a median 0.8 of the measured value, and 0.65 to 1.1 for eight in ten. About a quarter of those were measured as diffusivities, which we multiplied by our own heat capacities. For 19 oxide and nitride films the median was 0.8 too, but that range was 0.5 to 1.6, and it predicted the changes between one laboratory's films no better than assuming none. In–Zn and In–Ga–Zn oxides read 0.45 to 0.75, and no oxide of Hf or Zr could be checked. Other temperatures are nearly unchecked, and the cold values can be much lower still, as Si₃N₄'s was at 100 K.", "at_300_k_w_per_m_k": 0.904, "along_x_y_and_z_at_300_k_w_per_m_k": [0.929, 0.918, 0.866], "by_temperature_w_per_m_k": {"100 K": 0.425, "150 K": 0.606, "200 K": 0.741, "250 K": 0.836, "300 K": 0.904, "400 K": 0.988, "500 K": 1.03, "600 K": 1.06}}, "dielectric_response": {"method": "Perturbation theory in r²SCAN+rVV10 by our DFT code, on a shifted 2×2×2 mesh, with the ions' part from the harmonic modes at Γ. One soft mode can dominate that part in a cell.", "known_error": "These weren't themselves checked against measurements. In 356 oxide cells both constants were a median 2% above those of a method in VASP, whose static constant erred by about 25% against measured oxides. That one was 1.6 to 1.8 times too high for five of nine films with much La or Zr, and only 0.4 to 0.6 of the four highest measured constants, those of Nb₂O₅, SrTa₂O₆, LaLuO₃ and a bismuth borate.", "electronic_dielectric_constant": 4.65, "static_dielectric_constant": 21.3, "mean_born_charges_e": {"Hf": 4.99, "Lu": 3.83, "O": -2.53, "Ti": 4.8, "Zr": 5.16}}, "notes_on_the_results": {"remarks": ["1 of the 6 melts showed Bragg peaks at first, and ended amorphous only when cooled again, faster."]}, "run_times": ["r²SCAN+rVV10 relaxation, perturbation theory with a field and Allen–Feldman sums in our DFT code (100 atoms): 680 s on 16 vCPUs (AMD EPYC)."]}